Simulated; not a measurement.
{"material": "amorphous C₅₂Si₂₄N₁₄O₁₀ at 2.413 g/cm³", "family": "covalent amorphous films", "design": {"base": "C", "second": "N", "second_percent": 14, "third": "O", "third_percent": 10, "fourth": "Si", "fourth_percent": 24, "packing": 81}, "nominal_atomic_percent": {"C": 52.0, "N": 14.0, "O": 10.0, "Si": 24.0}, "method": "One cell of this glass, which learned potentials quenched from the melt and DFT then relaxed. One cell's values scatter about the glass's. Springs hindered gas molecules from forming while it was hot, and O from bonding to C or H. The density is an input. So fast a quench leaves far more dangling bonds than a real film has, and the composition may really crystallise or unmix. VASP then calculated the cells in r²SCAN+rVV10 at one k-point, without spin. A cell counts as relaxed if no force is over 0.15 eV/Å. A learned potential proposes how the ions follow a strain or a field, and directions in which it slides are pinned. That can leave one cell's modulus a fifth too high. The moduli are Voigt's averages, an upper bound. Neighbours are counted within 0.4 Å of the sum of their covalent radii but not across four-membered rings, and their means are over the atoms other than hydrogen. The mean bond length averages each kind of bond's median, and leaves out bonds to hydrogen. The formation energy is from the elements' crystals and molecules, whose runs had their own cutoff and k-meshes, with no correction. The electrons' responses are plain r²SCAN's. The spectrum is of independent electrons on a finer mesh, with the empty bands raised by HSE06's shift. The index is at 633 nm, from ε∞ in a finite field, with that spectrum's dispersion. A defect's absorption can pull a cell's index below √ε∞.", "check_against_measurements": {"summary": "Against measurements on deposited films, at their measured densities, this method's mean error, and its root-mean-square error in a change, were: Young's modulus 15% high and 31% (9 cases, and 4 with no value); index 31% high and 76% (10 cases, and 7 with no value); dielectric constant κ 4% low and 23% (13 cases, and 1 with no value). Over amorphous materials of all sorts, they were 1% high and 2% for 50 bond lengths, and 1% high and 13% for 53 coordination numbers. The index did no better than predicting no change. No formation energy or thermal conductivity was compared.", "properties": {"Young's modulus": {"bar": "missed, with an error in a change of 31%, against a bar of 22% and 143% for predicting no change", "least_change_taken_as_resolved": "37%"}, "dielectric constant κ": {"bar": "missed, with an error in a change of 23%, against a bar of 15% and 40% for predicting no change", "least_change_taken_as_resolved": "27%"}, "mean bond length": {"bar": "missed, with an error in a change of 2.7% among films, against a bar of 2% and 22% for predicting no change", "least_change_taken_as_resolved": "4%"}, "mean coordination number": {"bar": "missed, with an error in a change of 13% (15% among films), against a bar of 10% and 69% for predicting no change", "least_change_taken_as_resolved": "17%"}}, "failed": {"refractive index": "an error in a change of 76%, against a bar of 3.5% and 18% for predicting no change"}}, "atoms_in_the_cell": {"C": 52, "N": 14, "O": 10, "Si": 24}, "density_g_per_cm3": 2.413, "youngs_modulus_gpa": 173.179, "mean_coordination": 3.16, "mean_bond_length_angstrom": 1.646, "formation_energy_ev_per_atom": -0.299, "pressure_gpa": -5.141, "bulk_modulus_gpa": 103.566, "shear_modulus_gpa": 70.899, "hse06_gap_between_levels_at_gamma_ev": 0.967, "failures": ["It gave no response to a field. Its ε∞ was very uneven or far too large, as a level in the gap can make it, and is left out."], "structure_from_the_learned_potential": {"cubic_cell_side_angstrom": 10.442, "positions_angstrom": {"C": [[2.447, 1.912, 2.042], [8.669, 4.829, 6.668], [7.438, 4.548, 3.683], [7.926, 2.786, 5.382], [0.619, 5.353, 2.483], [3.676, 8.826, 5.892], [7.51, 1.472, 5.547], [7.673, 3.206, 4.036], [4.568, 1.572, 0.56], [10.041, 7.374, 1.244], [9.261, 3.503, 9.127], [4.089, 6.859, 9.465], [5.014, 3.509, 9.409], [1.295, 4.165, 1.969], [9.163, 1.226, 7.913], [8.358, 2.683, 7.92], [3.671, 5.674, 10.059], [6.75, 0.526, 5.585], [3.234, 3.568, 0.519], [0.641, 6.485, 1.559], [1.373, 10.376, 1.825], [4.913, 7.081, 8.357], [5.823, 10.077, 6.082], [10.387, 8.728, 1.211], [6.416, 1.693, 9.353], [6.883, 0.532, 9.884], [1.319, 9.068, 1.343], [8.371, 7.272, 6.057], [4.039, 4.264, 10.007], [5.87, 4.963, 7.587], [4.015, 0.358, 4.505], [6.935, 2.688, 8.436], [2.249, 8.169, 0.845], [3.004, 10.297, 3.636], [10.417, 1.943, 1.883], [2.395, 0.54, 2.583], [3.455, 2.307, 1.108], [8.387, 5.825, 5.685], [1.186, 2.686, 2.114], [1.87, 6.837, 0.923], [6.031, 6.33, 7.889], [2.273, 4.454, 1.016], [7.279, 9.12, 7.974], [7.74, 5.693, 4.43], [2.601, 5.735, 0.529], [9.598, 9.924, 1.323], [6.062, 3.785, 8.435], [8.351, 3.472, 6.566], [4.518, 9.84, 5.437], [0.093, 0.539, 1.682], [5.194, 2.21, 9.937], [6.074, 9.399, 7.258]], "N": [[8.428, 8.736, 3.793], [7.429, 8.039, 1.277], [3.37, 9.55, 8.776], [6.825, 3.203, 1.329], [5.74, 7.87, 3.655], [4.976, 8.992, 0.944], [8.719, 6.661, 9.09], [1.228, 0.323, 6.799], [7.98, 5.287, 0.87], [5.373, 5.995, 2.094], [2.912, 6.956, 3.766], [6.971, 0.391, 2.226], [9.153, 2.51, 1.668], [0.752, 7.908, 4.597]], "O": [[3.546, 1.369, 7.2], [2.376, 2.437, 5.092], [3.085, 4.692, 6.941], [0.873, 3.043, 7.075], [1.547, 1.45, 9.098], [4.812, 5.543, 4.985], [10.218, 1.365, 5.162], [1.13, 5.198, 5.308], [4.826, 3.079, 5.72], [0.645, 5.449, 7.971]], "Si": [[1.267, 6.266, 4.037], [7.312, 7.532, 4.387], [8.477, 6.859, 0.466], [3.832, 1.815, 5.607], [4.384, 8.646, 7.574], [3.682, 8.546, 10.247], [9.606, 8.503, 5.113], [2.464, 0.445, 8.053], [4.596, 6.506, 3.693], [7.69, 7.375, 7.828], [8.393, 3.614, 0.51], [4.605, 4.593, 6.281], [5.763, 0.135, 0.905], [0.168, 2.215, 8.568], [1.152, 1.783, 5.875], [1.481, 4.702, 6.799], [9.457, 5.25, 8.338], [2.48, 8.539, 4.473], [9.899, 0.178, 6.378], [7.572, 2.092, 2.427], [6.706, 4.826, 1.989], [8.275, 10.309, 8.948], [5.84, 7.726, 1.857], [8.092, 9.448, 2.214]]}}, "structure_relaxed_by_dft": {"cubic_cell_side_angstrom": 10.442, "positions_angstrom": {"C": [[2.464, 1.899, 2.031], [8.675, 4.845, 6.72], [7.441, 4.568, 3.711], [7.941, 2.802, 5.421], [0.576, 5.329, 2.44], [3.676, 8.829, 5.842], [7.517, 1.51, 5.593], [7.668, 3.238, 4.073], [4.605, 1.541, 0.561], [10.045, 7.375, 1.248], [9.291, 3.493, 9.162], [4.053, 6.829, 9.365], [5.052, 3.462, 9.4], [1.342, 4.155, 1.958], [9.226, 1.221, 7.943], [8.412, 2.67, 7.947], [3.738, 5.654, 10.064], [6.64, 0.659, 5.68], [3.322, 3.569, 0.564], [0.654, 6.467, 1.513], [1.333, 10.357, 1.79], [4.812, 7.066, 8.23], [5.775, 10.168, 6.132], [10.383, 8.717, 1.115], [6.453, 1.649, 9.356], [6.925, 0.495, 9.884], [1.295, 9.067, 1.269], [8.316, 7.297, 6.121], [4.116, 4.253, 10.029], [5.791, 4.925, 7.627], [4.022, 0.378, 4.451], [6.994, 2.654, 8.45], [2.228, 8.167, 0.766], [3.014, 10.277, 3.58], [10.412, 1.934, 1.887], [2.383, 0.515, 2.533], [3.515, 2.297, 1.137], [8.349, 5.844, 5.732], [1.208, 2.677, 2.104], [1.866, 6.824, 0.866], [5.998, 6.273, 7.91], [2.365, 4.459, 1.061], [7.2, 9.114, 8.082], [7.741, 5.717, 4.473], [2.683, 5.732, 0.541], [9.561, 9.938, 1.157], [6.113, 3.728, 8.421], [8.411, 3.488, 6.603], [4.509, 9.869, 5.421], [0.075, 0.544, 1.603], [5.216, 2.157, 9.92], [6.09, 9.377, 7.257]], "N": [[8.441, 8.76, 3.814], [7.431, 8.026, 1.322], [3.4, 9.559, 8.72], [6.828, 3.201, 1.38], [5.721, 7.886, 3.674], [4.977, 8.944, 0.902], [8.729, 6.668, 9.147], [1.262, 0.33, 6.778], [7.95, 5.286, 0.896], [5.363, 5.996, 2.131], [2.883, 6.927, 3.77], [6.982, 0.378, 2.227], [9.149, 2.513, 1.72], [0.733, 7.909, 4.589]], "O": [[3.545, 1.412, 7.143], [2.354, 2.455, 5.043], [3.01, 4.716, 6.892], [0.865, 3.063, 7.054], [1.608, 1.471, 9.089], [4.813, 5.575, 5.019], [10.211, 1.38, 5.171], [1.026, 5.205, 5.293], [4.802, 3.124, 5.664], [0.632, 5.477, 7.972]], "Si": [[1.209, 6.252, 4.006], [7.286, 7.574, 4.405], [8.474, 6.85, 0.51], [3.83, 1.846, 5.542], [4.381, 8.633, 7.497], [3.678, 8.527, 10.179], [9.59, 8.514, 5.158], [2.502, 0.471, 8.023], [4.576, 6.513, 3.718], [7.59, 7.336, 7.948], [8.387, 3.614, 0.557], [4.543, 4.608, 6.305], [5.782, 0.094, 0.894], [0.205, 2.215, 8.619], [1.162, 1.803, 5.869], [1.416, 4.713, 6.774], [9.464, 5.265, 8.395], [2.465, 8.523, 4.451], [9.932, 0.195, 6.399], [7.556, 2.077, 2.47], [6.677, 4.829, 2.004], [8.388, 10.277, 9.041], [5.828, 7.724, 1.872], [8.121, 9.444, 2.205]]}}, "run_times": ["melt and quenches on learned NEPs in LAMMPS, and an anneal on PET-MAD-S 1.6, 6 runs (100 atoms): 5,150 to 7,819 s each on 4 vCPUs (AMD EPYC).", "r²SCAN+rVV10 relaxation in VASP, 6 runs (100 atoms): 308 to 884 s each on 16 vCPUs (AMD EPYC, Intel Xeon).", "r²SCAN response to a field in VASP (100 atoms): 1,700 s on 16 vCPUs (AMD EPYC).", "r²SCAN+rVV10 force constants in VASP (100 atoms): 337 s on 16 vCPUs (Intel Xeon).", "r²SCAN+rVV10 elastic constants in VASP, 6 runs (100 atoms): 785 to 1,104 s each on 16 vCPUs (AMD EPYC, Intel Xeon).", "HSE06 levels in VASP, 4 runs (100 atoms): 113 to 360 s each on 16 vCPUs (AMD EPYC, Intel Xeon).", "r²SCAN optical spectrum in VASP, 4 runs (100 atoms): 256 to 750 s each on 16 vCPUs (AMD EPYC, Intel Xeon).", "r²SCAN response to a field in VASP, with no result, 3 runs: 101 to 3,265 s each on 16 vCPUs (AMD EPYC)."]}